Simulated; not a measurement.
{"formula": "TiTaIn2", "space_group": "P4/mmm", "property": "electric field gradients and quadrupole couplings", "method": {"name": "r²SCAN", "program": "dft", "known_error": "In our tests on 74 crystals, none a known magnet or with a U, 83 quadrupole couplings lay typically 10% from the measured ones, but small ones can be far off, and in four salts with nearly degenerate d orbitals Fe's Mössbauer splittings were mostly 1.6 to 3 times too large."}, "notes": ["The gradients are for atoms at rest. Vzz is the tensor's principal value of largest size. A coupling is the size of eQVzz/h, for the isotope's tabulated quadrupole moment Q (Stone, IAEA, INDC(NDS)-0833, 2021).", "Spin–orbit coupling is left out, which can move the gradients at and beside Ta and In. In our tests it moved some heavy elements' by next to nothing, and Bi's in Bi₂Se₃ by over half.", "The gradients are those of the magnetic state, whose order, uneven filling of the orbitals or slight distortion can give a site a gradient or an asymmetry that the structure's symmetry forbids. Where it makes a site's atoms differ, the largest is given. An NQR line leaves out the hyperfine field of that order, which would split it."], "caution": "Some of these results are doubtful; see the notes after them.", "values": {"sites": {"Ti": {"Vzz_1e21_V_per_m2": 3.41, "asymmetry": 0.0, "isotope": "49Ti", "quadrupole_coupling_size_MHz": 20.4, "highest_NQR_line_MHz": 4.37}, "Ta": {"Vzz_1e21_V_per_m2": 20.2, "asymmetry": 0.0, "isotope": "181Ta", "quadrupole_coupling_size_MHz": 1546, "highest_NQR_line_MHz": 331}, "In": {"Vzz_1e21_V_per_m2": -13.2, "asymmetry": 0.0, "Vzz_axis": "along c", "isotope": "115In", "quadrupole_coupling_size_MHz": 247, "highest_NQR_line_MHz": 41.2}}}, "structure": {"cell": {"a": 2.949, "c": 8.836}, "sites": [["Ti", "1a", 0, 0, 0], ["Ta", "1b", 0, 0, 0.5], ["In", "2h", 0.5, 0.5, 0.2476]], "relaxed_in": "r²SCAN", "starting_structure": "a guess, made by putting other elements into a known structure and scaling its cell"}, "ground_state": {"method": "r²SCAN", "program": "dft", "energy_above_hull_meV_per_atom": 126, "magnetic_order": "antiferromagnetic"}, "notes_on_the_results": {"notes": ["By Löwdin's projections, In's p orbital along the axis of Vzz holds 0.99 electrons, and the two across it 0.73 each on average. These counts move charge from anions to cations, so they compare only between sites with like neighbours, and to about 0.03 electron. In our tests such counts followed large changes of a gradient, but not always those of about 10%.", "At Ti and Ta, a coarser mesh of k-points may change the gradient by up to a quarter, or by 0.04 × 10²¹ V/m² where it is small.", "The remaining notes are on the crystal's structure and ground state.", "Only some starts reach its moments, and DFT often gives such a metal moments that the real one lacks, so this one's may not be real."]}, "run_times": {"this_property": ["r²SCAN single point with electric field gradients, 2 runs (8 atoms, spin-polarised): 26 s (1,210 k-points) and 36 s (2,560 k-points) on 16 vCPUs (AMD EPYC).", "r²SCAN single point (8 atoms, 1,440 k-points, spin-polarised): 30 s on 16 vCPUs (Intel Xeon).", "Together these used 25 vCPU-minutes."]}}